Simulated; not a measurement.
{"formula": "Cu2CdGeSe4", "space_group": "Pmn2_1", "property": "point defect", "of": {"defect": "interstitial H"}, "method": {"name": "r²SCAN supercell at one k-point, searched from several starting structures in PBEsol, corrected for its size, and set against HSE06's band edges", "program": "VASP 6.6.1, with our DFT code for the band edges and the permittivity, and pydefect 0.10.1 for the correction", "known_error": "Hydrogen's levels were 0.07 eV from measured ones on average in eight semiconductors; formation energies were 0.5 eV off for Schottky and Frenkel pairs, nearly all in halides, and a like calculation of neutral oxygen vacancies was 0.8 eV off."}, "notes": ["Charges from +1 to −1 were calculated, in a supercell of 48 atoms whose images lie 9.6 Å apart. There, at one mean-value k-point, away from Γ, VASP relaxed 13 defect structures with PBEsol, and then, with r²SCAN, the best at each charge that the defect held. A relaxation stops, often at its first step in the second functional, once it is predicted to gain under 4 meV more in the first or 8 meV in the second, and that gain is counted. One that runs out of steps may have up to 50 meV left. The size correction (after Kumagai and Oba) uses a static permittivity of 12.0 to 12.6 by axis, from our DFT code's perturbation theory with r²SCAN. That functional gives this crystal a direct gap of only 0.21 eV, so the permittivity is a rough one, from a coarse k-mesh that avoids the points of high symmetry.", "H₂ is taken as no richer than at 1000 K and 1 bar, and all else is at 0 K.", "Only its likeliest places were calculated, so a lower one may have been missed. Only the nearest neighbours are listed, so longer bonds may be left out.", "The remaining notes are on the crystal's structure and ground state.", "r²SCAN puts Cu's and Ag's filled d levels too high, so such a compound's gap is typically 0.6 to 1.1 eV too narrow, and can close."], "caution": "Some of these results are doubtful; see the notes after them.", "structure": {"cell": {"a": 8.102, "b": 6.891, "c": 6.62}, "sites": [["Cu", "4b", 0.2486, 0.1723, 0], ["Cd", "2a", 0, 0.3446, 0.4961], ["Ge", "2a", 0, 0.6745, 0.995], ["Se", "2a", 0, 0.3389, 0.8984], ["Se", "2a", 0, 0.7048, 0.3575], ["Se", "4b", 0.2336, 0.8463, 0.8627]], "relaxed_in": "r²SCAN", "starting_structure": "a calculated one from the Open Quantum Materials Database"}, "values": {"host_band_gap_eV": 0.94, "stable_charges": [1, -1], "transition_levels": [{"charges": "+1/-1", "above_valence_band_eV": 0.78, "below_conduction_band_eV": 0.16}], "formation_energy_with_fermi_level_at_valence_band_top_eV": {"+1": 1.08, "-1": 2.64}, "formation_energy_with_fermi_level_in_mid_gap_eV": 1.55, "growth_for_these_energies": {"favours_the_defect": "most", "chemical_potentials_from_elements_at_0_K_eV": {"H": -0.71}, "in_equilibrium_with": ["H₂ gas at 1000 K and 1 bar"]}}, "ground_state": {"method": "r²SCAN", "program": "our DFT code", "energy_above_hull_meV_per_atom": 6, "magnetic_order": "none"}, "notes_on_the_results": {"notes": ["Aligned by the mean electrostatic potential, HSE06's valence-band top lies 0.55 eV below r²SCAN's, and its conduction-band bottom 0.17 eV above r²SCAN's, whose gap is 0.21 eV with the supercell's settings. Unless it is said below, a deep level stays put while those edges move, so its depth changes by that edge's shift.", "The level (+1/−1) takes more than one electron at once (negative U), and there the charge 0 lies 0.15 eV higher by a hydrogen-like estimate.", "At a charge of +1, it has 1 Se at 1.55 Å and 1 Cu at 1.87 Å. At a charge of −1, it has 1 Ge at 1.60 Å, and one Ge atom has moved 0.7 Å towards it.", "Another form of this crystal is 3 meV per atom lower, so this one may be unstable to a distortion that this supercell can't hold."]}, "run_times": {"this_property": ["Our DFT code, r²SCAN single point (16 atoms, 36 k-points): 26 s on 4 vCPUs (AMD EPYC).", "Our DFT code, HSE06 single point, 2 runs (16 atoms, 54 k-points): 4.3 to 4.7 min each on 16 vCPUs (AMD EPYC).", "Our DFT code, HSE06 single point with band energies (16 atoms, 54 k-points, bands at 4 k-points): 7.3 min on 16 vCPUs (AMD EPYC).", "Our DFT code, r²SCAN single point with band energies (16 atoms, 54 k-points, bands at 4 k-points): 33 s on 4 vCPUs (AMD EPYC).", "Our DFT code, r²SCAN DFPT permittivity and Born charges with their ground state (16 atoms, 36 k-points): 11 min on 16 vCPUs (AMD EPYC).", "Our DFT code, r²SCAN DFPT Γ-point phonons with their ground state (16 atoms, 36 k-points): 98 min on 16 vCPUs (AMD EPYC).", "pydefect, finite-size charge corrections, 13 runs: 2 to 3 s each on 4 vCPUs (AMD EPYC), summing to 31 s.", "Its runs, timed or not, include those on the perfect crystal, and any on an element, but not those behind its hull of competing phases."]}}